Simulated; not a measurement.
{"property": "capture of carriers at a defect's level", "host": "crystalline InGaZnO₄, with Ga and Zn ordered in rows", "formula": "InGaZnO4", "space_group": "P2/m", "defect": "Se on a site of O", "symbol": "Se_O", "level": "(+1/0)", "lies_on": "site 2 of O's 4 kinds (1 Ga and 3 In at a mean 2.15 Å in the crystal)", "method": "Every value is calculated by DFT, and not measured, in our plane-wave PAW DFT code. Each is under its method's name: the screened hybrid HSE06; DD-r²SCAN, which is r²SCAN with a share of 1/ε∞ = 0.247 of unscreened exact exchange; the middle-range hybrid HISS; or plain r²SCAN, whose gap is too narrow. The cell has 168 sites, on r²SCAN's lattice, with one mean-value k-point and smooth cutoffs centred on 510 eV (HSE06 and HISS) and 540 eV (DD-r²SCAN and r²SCAN). Each charge's start came from a search of many sites, shapes and spins in r²SCAN and HSE06. HSE06 relaxed those starts. To find two states that a downhill path joins, one charge's structure is then given the other charge and relaxed. Each method relaxed both states at those spins, and followed each along the line through the minima, with closed shells kept unpolarised. Lower electronic states were searched for at both minima's structures, and not at the other points. The points take a looser SCF tolerance than the default, which moved a test's energy by under 0.2 meV. Where the carrier leaves its orbital on the defect, the difference of the two curves is extended as a straight line. Levels have Kumagai and Oba's correction (Phys. Rev. B 89, 195205), and count from that method's own band edges. The ions beyond the cell are added, as a second vibration that a point charge displaces, to the relaxation energies, Huang–Rhys factors, light, barriers and cross-sections. Cross-sections follow Alkauskas, Yan and Van de Walle (Phys. Rev. B 90, 075202), on each method's anharmonic curves. All take HSE06's electron–phonon coupling with the bands within 26 meV of the edge, uncorrected for the cell's charge, and a point charge's Sommerfeld factor at HSE06's harmonic mean mass. That analysis is by our own code. There is no spin–orbit coupling, dispersion term, vibrational entropy or narrowing of the gap by vibrations.", "lab_check": {"result": "This kind missed most of the marks that were set before it was compared with measurements. Only its levels passed. The figures are HSE06's, mostly for Si, Ge and GaN, and no gate oxide or silicon nitride was checked.", "levels": "Passed in HSE06 and DD-r²SCAN, and missed in the other two. 55 of 57 were found, and missed by 0.13 eV on average (10% of the gap), and by up to 0.67. DD-r²SCAN's missed by 0.13, HISS's by 0.18 and r²SCAN's by 0.28. Differences within a host missed by 0.14 eV, which is 90% of their mean size, though those over 0.2 eV had the right sign in 93% of pairs. The only three in oxides (Ga₂O₃ and ZnO) were all about 0.4 eV too shallow (34 to 71% of their depth). HSE06's gaps of GaN and AlN are 8% too narrow, and the other hybrids' 5 to 16% too wide. Oxides' gaps may be further off.", "relaxation_energies": "Missed. 20 were too large by 0.17 eV on average (53% of the measured mean), as an offset and not a factor, and the other hybrids' were larger still. In GaN about 0.07 eV of that comes from how the measured ones are defined. Changes within a host were good to 28%, and those over 0.1 eV had the right sign in 96% of pairs. Ten phonon energies were 37% too low, largely as they leave out the ions beyond the cell.", "light": "Missed. All 16 energies were too low, by 0.45 eV on average (17%; DD-r²SCAN's missed by 12% and HISS's by 11%) and by up to 1.3 in ZnO, though changes over 0.2 eV within a host all had the right sign. Ten widths in GaN were within 11% on average, but their order was unreliable.", "cross_sections": "Missed badly. 30 of 44 got a value. The 16 that release under three times their relaxation energy were off by a median factor of 10, and by up to 10⁵. The other 14 were off by a median factor of about 6,000, and by up to 10¹⁰ or more, nearly all too low, as were all 7 at attractive centres.", "barriers": "Missed. The cross-sections' own had a value for only 11, which missed by 0.02 eV on average, or as much as their size. Of the 16 classical barriers on the curves, 8 were under 0.1 eV, and the rest were 0.12 to 2.3 eV. So a high barrier or a small cross-section here doesn't show that the real capture is slow."}, "known_error": "A random sample, of 69 levels of 25 defects, was repeated in HSE06 in a cell about twice as large, at one k-point. In gaps over 2 eV the levels moved by 0.3% of the gap on average, the relaxation energies by 1.5% of their mean and the barriers by 5% of theirs. In narrower gaps those were 1.3%, 7% and 27%, the last mostly in a few cases. Cross-sections typically moved under twofold, but at worst by over 10⁵ (in Ge). By the later, fuller set of those repeats, about one in nine distances between the minima, and one in seven Huang–Rhys factors, moved by 10% or more. Searching 26 crossings in all coordinates changed their barriers by about 20% of their mean, and lowered 5 by over 0.1 eV. In a small cell, VASP's HSE06 repeated 172 sums of the two relaxation energies to 0.3% of their mean in the wider gaps, and to 0.5% in the narrower. In one more it ended in another electronic state, and was 55% higher. A barrier that rests on an extended curve is rough. Searching 47 defects again, with three times the random moves, found a state that was over 0.1 eV lower at 5 of their 154 stable charges (3%), all in oxides.", "definitions": "Q is the mass-weighted distance along the straight line from the higher charge's minimum (x = 0) to the lower's (x = 1). A charge's relaxation energy is its energy at the other's structure above its own minimum. Its phonon energy is from the cell's curvature along Q about that minimum, and its Huang–Rhys factor counts the phonons in its relaxation. A barrier on the curves is the least classical energy at which the two states meet, with the carrier at its band's edge. Tunnelling or a crossing off the line can make a real activation energy far lower, and a repulsive centre's field adds to it. Marcus's is (released − λ)²/4λ, for the mean relaxation energy λ, where the two are within twofold. A capture is inverted if it releases more than the final charge's relaxation energy. Light's energies are vertical ones, between the level and that band's edge. They're given where they lie in the gap and both charges keep the carrier on the defect, and don't show that it glows. A width is at half height, for a Gaussian. It takes one vibration along the line for all those in the cell, and so is narrower than they would give wherever soft and stiff ones both take part. A cross-section is for direct capture by many phonons alone, into one final structure, and is the coefficient over √(3kT/m), with the density-of-states mass. It leaves out capture through excited or hydrogen-like states, other vibrations, Auger capture and light, so a real one can be far larger. The carrier is taken to be in its band, though many oxides trap holes by themselves. A host's atom between the sites, with an empty site beside it, has sometimes just swung aside by about 1 Å, with its bonds whole. A small v is a vacancy.", "notes_with_values_in_HSE06_unless_they_name_another_method": ["Some of these results are doubtful; see the notes after them."], "band_gap_eV": {"HSE06": 3.02, "DD-r²SCAN": 4.08, "HISS": 4.04, "r²SCAN": 1.79}, "level_above_valence_band_eV": {"HSE06": 0.82, "DD-r²SCAN": 1.31, "HISS": 1.24, "r²SCAN": 0.08}, "distance_between_the_minima_u½Å": {"HSE06": 2.96, "DD-r²SCAN": 2.95, "HISS": 3.0, "r²SCAN": 2.31}, "longest_move_of_an_atom_Å": {"HSE06": 0.24, "DD-r²SCAN": 0.23, "HISS": 0.23, "r²SCAN": 0.16}, "part_of_each_relaxation_energy_from_ions_beyond_the_cell_eV": 0.26, "states": [{"charge": 1, "net_spin_μB": 1, "structure_in_HSE06": "One Se lies on a 4-fold site of O, with 1 Ga at 2.35 Å, 3 In at 2.57 to 2.61 Å and 4 O at 2.66 to 3.02 Å.", "relaxation_is_a_rough_one_from_an_extended_curve_in": "r²SCAN", "relaxation_energy_eV": {"HSE06": 0.72, "DD-r²SCAN": 0.78, "HISS": 0.84, "r²SCAN": 0.52}, "phonon_energy_meV": {"HSE06": 22, "DD-r²SCAN": 23, "HISS": 24, "r²SCAN": 20}, "Huang_Rhys_factor": {"HSE06": 24.0, "DD-r²SCAN": 26.0, "HISS": 28.0, "r²SCAN": 17.0}}, {"charge": 0, "net_spin_μB": 0, "structure_in_HSE06": "One Se lies on a 4-fold site of O, with 1 Ga at 2.31 Å, 3 In at 2.52 to 2.53 Å and 2 O at 2.97 Å.", "relaxation_energy_eV": {"HSE06": 0.97, "DD-r²SCAN": 1.02, "HISS": 1.08, "r²SCAN": 0.68}, "phonon_energy_meV": {"HSE06": 27, "DD-r²SCAN": 27, "HISS": 28, "r²SCAN": 26}, "Huang_Rhys_factor": {"HSE06": 31.0, "DD-r²SCAN": 31.0, "HISS": 33.0, "r²SCAN": 20.0}}], "electron_capture": {"reaction": "Se_O(+1) + e⁻ → Se_O(0)", "centre": "attractive", "energy_released_eV": {"HSE06": 2.2, "DD-r²SCAN": 2.77, "HISS": 2.8, "r²SCAN": 1.71}, "Marcus's_barrier_eV": {"HSE06": 0.54, "DD-r²SCAN": 0.97, "HISS": 0.88, "r²SCAN": 0.52}, "emitted_light_eV": {"HSE06": 1.22, "DD-r²SCAN": 1.75, "HISS": 1.72, "r²SCAN": 1.03}, "its_width_at_0_K_eV": {"HSE06": 0.47, "DD-r²SCAN": 0.48, "HISS": 0.49, "r²SCAN": 0.42}, "absorbed_light_that_frees_the_carrier_eV": {"HSE06": 2.91, "DD-r²SCAN": 3.55, "HISS": 3.64}, "doubts_on_the_cross_section": "The coupling along the line is very weak, as it is where symmetry forbids it, so other vibrations, or a band just past the edge, may carry the capture. An attractive centre often captures much faster through its hydrogen-like states.", "direct_multiphonon_cross_section_at_300_K_cm²": {"HSE06": 5.6e-22, "DD-r²SCAN": "under 1e-24", "HISS": 1e-24, "r²SCAN": 1.5e-21}, "in_HSE06": {"coupling_eV_per_u½Å": 0.0004, "coupling_taken_at": "Se_O(+1)", "Sommerfeld_factor_at_300_K": 6.9, "coefficient_at_300_K_cm³_per_s": 1.3e-14, "cross_section_cm²": {"150 K": 4.4e-23, "450 K": 3.1e-21}, "its_activation_energy_near_300_K_eV": 0.11}}, "hole_capture": {"reaction": "Se_O(0) + h⁺ → Se_O(+1)", "centre": "neutral", "energy_released_eV": {"HSE06": 0.82, "DD-r²SCAN": 1.31, "HISS": 1.24, "r²SCAN": 0.08}, "barrier_rests_on_an_extended_curve_in": "HSE06, DD-r²SCAN, HISS and r²SCAN", "barrier_on_the_curves_eV": {"HSE06": 0.0, "HISS": 0.07}, "Marcus's_barrier_eV": {"HSE06": 0.0, "DD-r²SCAN": 0.05, "HISS": 0.02, "r²SCAN": 0.11}, "emitted_light_eV": {"HSE06": 0.11, "DD-r²SCAN": 0.53, "HISS": 0.4}, "its_width_at_0_K_eV": {"DD-r²SCAN": 0.37}, "absorbed_light_that_frees_the_carrier_eV": {"HSE06": 1.8, "DD-r²SCAN": 2.33, "HISS": 2.32, "r²SCAN": 0.76}, "doubts_on_the_cross_section": "The coupling along the line is very weak, as it is where symmetry forbids it, so other vibrations, or a band just past the edge, may carry the capture.", "direct_multiphonon_cross_section_at_300_K_cm²": {"HSE06": 2.3e-16, "DD-r²SCAN": 1e-17, "HISS": 4.5e-17, "r²SCAN": 2.9e-18}, "its_range_among_the_hybrids_in_decades": 1.4, "in_HSE06": {"coupling_eV_per_u½Å": 0.0025, "coupling_taken_at": "Se_O(+1)", "Sommerfeld_factor_at_300_K": 1.0, "coefficient_at_300_K_cm³_per_s": 1.9e-09, "cross_section_cm²": {"150 K": 3.6e-16, "450 K": 1.7e-16}, "its_activation_energy_near_300_K_eV": -0.02}}, "agreement_between_methods": {"the_level_lies": {"in the gap's lower half": "HSE06, DD-r²SCAN, HISS and r²SCAN"}, "the_lower_barrier_on_the_curves_is": {"the hole's": "HSE06, DD-r²SCAN, HISS and r²SCAN"}, "the_electron's_capture_is": {"inverted": "HSE06, DD-r²SCAN, HISS and r²SCAN"}, "the_hole's_capture_is": {"inverted": "HSE06, DD-r²SCAN and HISS", "not inverted": "r²SCAN"}, "range_of_λ_among_the_hybrids_as_percent_of_its_mean": 13}, "atoms_in_HSE06": {"orbital_that_takes_the_carrier": "By Löwdin's projections at x = 0.5 and one k-point, which can make like atoms differ, it has 45% on Se1 (mostly p), 15% on O1 (mostly p) and 11% on O2 (mostly p), and 3% on the half of the atoms that is furthest from the defect.", "bonds_and_near_distances_that_change_most_Å_from_+1_to_0": ["Se1–O1 2.66 → 2.97", "Zn2–O1 2.475 → 2.206", "In3–Se1 2.614 → 2.532", "In2–Se1 2.599 → 2.518", "O4–Ga2 2.225 → 2.163", "In1–Se1 2.572 → 2.519", "Zn1–O2 2.017 → 1.964"], "columns": "atom | place at x = 0, in Å from the defect's middle | move to x = 1, in Å | moments at x = 0 and 1, in μB | Bader charges likewise", "nearest_atoms": ["Se1 | 0.00 0.00 0.00 | -0.02 0.08 0.03 | 0.45 0.00 | -0.55 -0.86", "Ga1 | -0.05 0.17 -2.34 | 0.01 -0.10 0.06 | 0.01 0.00 | 1.89 1.87", "In1 | -0.04 -1.99 1.63 | 0.00 0.03 -0.13 | 0.01 0.00 | 1.89 1.87", "In2 | -1.84 1.06 1.50 | 0.05 0.02 0.01 | 0.03 0.00 | 1.89 1.87", "In3 | 1.80 1.08 1.56 | -0.05 0.02 -0.02 | 0.03 0.00 | 1.90 1.87", "O1 | 0.01 -1.73 -2.02 | 0.00 -0.13 -0.20 | 0.21 0.00 | -1.24 -1.33", "O2 | -0.05 1.94 2.31 | 0.00 0.10 0.08 | 0.10 0.00 | -1.27 -1.31", "O3 | 1.67 -0.92 2.39 | 0.00 -0.01 0.00 | 0.01 0.00 | -1.30 -1.31", "Zn1 | -0.01 2.00 4.33 | -0.01 0.01 0.03 | 0.01 0.00 | 1.36 1.35", "Zn2 | -0.06 -1.90 -4.49 | 0.02 -0.03 0.06 | 0.01 0.00 | 1.35 1.36", "O4 | 1.72 1.09 4.59 | 0.00 -0.01 0.04 | 0.00 0.00 | -1.35 -1.35", "Ga2 | 1.68 1.06 6.82 | 0.00 0.00 -0.02 | 0.00 0.00 | 1.99 1.99"]}, "curves_in_HSE06": {"columns": "x | Q in u½Å | the cell's energy in eV above its own minimum, of Se_O(+1) | of Se_O(0). Brackets mark a point that the curve leaves out, as one charge's electrons are changing their state there or before it, and a dash one that wasn't obtained.", "points": ["-2.07 | -6.11 | 2.517 | –", "-1.55 | -4.57 | 1.412 | (4.141)", "-1.04 | -3.09 | 0.618 | 2.862", "-0.53 | -1.57 | 0.152 | 1.645", "0.00 | 0.00 | 0.000 | 0.712", "0.25 | 0.74 | 0.031 | 0.403", "0.50 | 1.48 | 0.123 | 0.180", "0.75 | 2.22 | 0.270 | 0.045", "1.00 | 2.96 | (0.455) | 0.000", "1.44 | 4.26 | (0.818) | 0.146", "1.89 | 5.58 | – | 0.615", "2.32 | 6.86 | – | 1.425", "2.74 | 8.11 | – | 2.639"]}, "host_crystal": {"primitive_cell_Å": ["6.6346 0.0248 0.0275", "-1.6479 2.8543 0.0000", "1.6985 0.9806 8.6074"], "supercell_matrix": [[-2, -3, 1], [0, 3, -1], [-1, -3, -1]], "nearest_image_Å": 13.2, "means_over_directions_in_r²SCAN": {"optical_permittivity": 4.05, "static_permittivity": 11.9, "mean_longitudinal_optical_phonon_meV": 70}, "masses_of_one_band_and_valley_in_HSE06": {"electron": {"density_of_states": 0.25, "harmonic_mean": 0.25}, "hole": {"density_of_states": 2.1, "harmonic_mean": 1.7}}}, "notes_on_the_results": {"notes_with_values_in_HSE06_unless_they_name_another_method": ["This Se_O(+1) lies 0.20 eV above the lowest that was found at that charge, which lies on site 3 of O's 4 kinds (2 Ga and 2 Zn at a mean 2.03 Å in the crystal). The level between the two charges' lowest states, which needs a change of site, is at 1.03 eV from the valence band's edge.", "Se_O(+1) is never the lowest charge (a negative U), by at least 0.18 eV: +2 and 0 are equal at 1.21 eV from the valence band's edge, though their lowest states and its own aren't all on one kind of site.", "In HSE06 the carrier changes its orbital on the defect between the minima. The curves keep to one orbital, so barriers beyond that change are less sure."]}, "run_times": ["HSE06 relaxation and search for lower electronic states in our DFT code, 4 runs (168 atoms): 27 to 50 s each on one H200.", "HSE06 in our DFT code: both charges' relaxations, the points of both curves, and the searches for lower electronic states (168 atoms): 219 s on one H200.", "HSE06 relaxation of the perfect supercell, and band edges in the primitive cell, in our DFT code (168 atoms): 20 s on one H200.", "HSE06 electron–phonon couplings with the band edges in our DFT code (168 atoms): 137 s on one H200.", "DD-r²SCAN in our DFT code: both charges' relaxations, the points of both curves, and the searches for lower electronic states (168 atoms): 297 s on one H200.", "DD-r²SCAN relaxation of the perfect supercell, and band edges in the primitive cell, in our DFT code (168 atoms): 27 s on one H200.", "HISS in our DFT code: both charges' relaxations, the points of both curves, and the searches for lower electronic states (168 atoms): 297 s on one H200.", "HISS relaxation of the perfect supercell, and band edges in the primitive cell, in our DFT code (168 atoms): 41 s on one H200.", "r²SCAN in our DFT code: both charges' relaxations, the points of both curves, and the searches for lower electronic states (168 atoms): 887 s on 32 vCPUs (AMD EPYC).", "r²SCAN relaxation of the perfect supercell, and band edges in the primitive cell, in our DFT code (168 atoms): 18 s on 32 vCPUs (AMD EPYC)."]}